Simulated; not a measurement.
{"material": "amorphous Hf₆₇Sr₂₄Zr₉ oxide", "family": "amorphous high-κ oxides", "design": {"base": "Hf", "second": "Zr", "second_percent": 9, "third": "Sr", "third_percent": 24, "fourth": null, "fourth_percent": 0, "nitrogen": 0}, "nominal_atomic_percent": {"Hf": 24.28, "O": 63.77, "Sr": 8.7, "Zr": 3.26}, "method": "One cell of this glass, which learned potentials quenched from the melt and DFT then relaxed. One cell's values scatter about the glass's. Springs kept the hot anions from pairing. So fast a quench leaves more disorder than a real glass has, and the composition may really crystallise or unmix. VASP then calculated the cells in r²SCAN+rVV10 at one k-point, without spin. A cell counts as relaxed if no force is over 0.15 eV/Å. A learned potential proposes how the ions follow a strain or a field, and directions in which it slides are pinned. That can leave one cell's modulus a fifth too high. The moduli are Voigt's averages, an upper bound. Neighbours are counted within 1.32 times the cation's usual distance to its three nearest anions, and their means are over the cations. The mean bond length averages each kind of bond's median. The formation energy is from the elements' crystals and molecules, whose runs had their own cutoff and k-meshes, with no correction. The electrons' responses are plain r²SCAN's. The spectrum is of independent electrons on a finer mesh, with the empty bands raised by HSE06's shift. Tauc's line is fitted where α is 30,000 to 200,000 per cm, and no gap is given where it ends well below the cells' lowest transitions. The index is at 633 nm, from ε∞ in a finite field, with that spectrum's dispersion.", "check_against_measurements": {"summary": "Against measurements on dense films and bulk glasses of oxides and oxynitrides, this method's mean error, and its root-mean-square error in a change, were: density 1% low and 5% (45 cases); Young's modulus 18% low and 21% (29 cases); index 1% high and 3% (34 cases); dielectric constant κ 3% low and 37% (76 cases); Tauc gap 13% low and 23% (31 cases, and 1 with no value). Over amorphous materials of all sorts, they were 1% high and 2% for 50 bond lengths, and 1% high and 13% for 53 coordination numbers. No formation energy or thermal conductivity was compared.", "properties": {"density": {"bar": "met", "least_change_taken_as_resolved": "12%"}, "Young's modulus": {"bar": "missed, with an error in a change of 21% (23% among films), against a bar of 11% and 64% for predicting no change", "least_change_taken_as_resolved": "26%"}, "refractive index": {"bar": "missed, with an error in a change of 4.1% among films, against a bar of 3.5% and 19% for predicting no change", "least_change_taken_as_resolved": "7%"}, "dielectric constant κ": {"bar": "missed, with an error in a change of 37% (45% among films), against a bar of 15% and 90% for predicting no change", "least_change_taken_as_resolved": "57%"}, "Tauc gap": {"bar": "missed, with an error in a change of 23%, against a bar of 9% and 39% for predicting no change", "least_change_taken_as_resolved": "26%"}, "mean bond length": {"bar": "missed, with an error in a change of 2.7% among films, against a bar of 2% and 22% for predicting no change", "least_change_taken_as_resolved": "4%"}, "mean coordination number": {"bar": "missed, with an error in a change of 13% (15% among films), against a bar of 10% and 69% for predicting no change", "least_change_taken_as_resolved": "17%"}}}, "atoms_in_the_cell": {"Hf": 24, "O": 64, "Sr": 8, "Zr": 4}, "density_g_per_cm3": 7.714, "youngs_modulus_gpa": 119.474, "mean_coordination": 6.333, "mean_bond_length_angstrom": 2.209, "formation_energy_ev_per_atom": -3.67, "static_dielectric_constant": 17.928, "refractive_index": 2.0, "tauc_gap_ev": 5.59, "bulk_modulus_gpa": 100.029, "shear_modulus_gpa": 45.919, "electronic_dielectric_constant": 3.888, "hse06_gap_between_levels_at_gamma_ev": 5.445, "failures": [], "structure_from_the_learned_potential": {"cubic_cell_side_angstrom": 11.134, "positions_angstrom": {"Hf": [[7.228, 1.582, 1.542], [8.167, 5.468, 6.145], [5.732, 7.726, 5.538], [4.035, 2.572, 1.365], [7.955, 4.686, 9.998], [4.077, 4.894, 10.118], [0.603, 3.556, 11.02], [10.211, 0.428, 1.704], [2.12, 10.298, 1.61], [5.599, 9.656, 2.846], [2.469, 1.269, 9.275], [2.246, 1.264, 4.061], [2.8, 7.253, 4.075], [0.825, 9.482, 9.964], [0.021, 6.539, 5.741], [9.844, 3.203, 4.073], [2.009, 6.741, 0.413], [9.593, 5.282, 1.585], [5.842, 1.825, 9.646], [1.655, 4.373, 2.895], [0.293, 9.554, 4.253], [7.497, 2.453, 6.956], [1.042, 10.532, 7.062], [10.249, 7.35, 8.692]], "O": [[3.383, 3.174, 3.329], [2.066, 3.179, 1.216], [8.478, 0.145, 0.669], [2.373, 1.097, 7.284], [6.672, 3.945, 5.574], [4.411, 8.567, 4.11], [2.314, 8.772, 0.178], [1.749, 8.753, 2.95], [5.478, 1.277, 0.516], [1.922, 10.671, 5.194], [9.925, 4.452, 10.79], [4.202, 9.784, 1.423], [1.511, 8.034, 5.485], [9.594, 9.918, 3.133], [3.487, 5.056, 8.084], [7.469, 2.702, 10.72], [5.079, 8.627, 7.122], [10.806, 1.772, 0.374], [6.005, 9.316, 10.35], [6.809, 8.294, 2.153], [3.957, 3.468, 5.828], [0.574, 5.709, 1.436], [10.58, 10.513, 5.885], [2.699, 9.643, 8.792], [0.906, 2.804, 4.456], [3.043, 0.85, 2.265], [6.924, 9.223, 4.65], [7.721, 5.38, 0.7], [3.864, 6.932, 10.3], [4.536, 0.352, 9.167], [8.55, 6.66, 9.545], [9.859, 9.186, 9.586], [4.122, 0.874, 4.642], [0.593, 7.366, 10.149], [3.87, 2.708, 10.125], [5.918, 2.845, 2.633], [10.234, 7.879, 4.529], [8.559, 4.438, 3.108], [7.414, 1.106, 8.445], [7.408, 6.629, 4.548], [6.418, 6.275, 6.906], [8.267, 4.212, 7.84], [4.623, 4.426, 0.861], [2.479, 0.106, 10.911], [9.999, 4.878, 5.33], [9.304, 7.216, 1.951], [0.557, 0.157, 8.911], [2.048, 5.044, 10.486], [4.205, 6.337, 5.369], [0.511, 8.76, 7.871], [8.995, 1.674, 2.882], [6.411, 1.286, 5.722], [0.722, 0.159, 3.02], [2.901, 6.16, 2.364], [9.106, 2.237, 5.742], [1.475, 5.592, 4.579], [6.008, 5.074, 9.458], [0.543, 6.049, 7.589], [0.165, 10.149, 0.685], [1.157, 2.807, 9.268], [9.317, 6.964, 6.859], [5.658, 2.946, 7.951], [10.888, 3.725, 2.388], [6.617, 0.202, 2.84]], "Sr": [[2.656, 7.381, 7.853], [8.341, 0.092, 4.814], [6.224, 7.449, 8.982], [6.201, 5.376, 2.474], [1.649, 3.706, 6.907], [9.469, 0.798, 9.63], [4.57, 10.965, 6.75], [8.264, 8.745, 0.201]], "Zr": [[5.049, 4.659, 6.957], [5.211, 2.51, 4.561], [8.463, 8.107, 3.509], [4.14, 9.775, 10.42]]}}, "structure_relaxed_by_dft": {"cubic_cell_side_angstrom": 11.112, "positions_angstrom": {"Hf": [[7.221, 1.591, 1.534], [8.151, 5.456, 6.125], [5.72, 7.699, 5.529], [4.032, 2.56, 1.349], [7.943, 4.674, 9.977], [4.065, 4.881, 10.098], [0.592, 3.55, 11.005], [10.19, 0.424, 1.705], [2.117, 10.278, 1.603], [5.576, 9.658, 2.864], [2.464, 1.262, 9.249], [2.254, 1.263, 4.052], [2.785, 7.228, 4.067], [0.826, 9.461, 9.941], [0.018, 6.538, 5.737], [9.846, 3.201, 4.068], [2.0, 6.735, 0.42], [9.564, 5.278, 1.583], [5.831, 1.818, 9.624], [1.663, 4.365, 2.882], [0.297, 9.533, 4.242], [7.48, 2.454, 6.953], [1.073, 10.494, 7.046], [10.222, 7.337, 8.684]], "O": [[3.383, 3.162, 3.326], [2.065, 3.176, 1.215], [8.462, 0.144, 0.672], [2.382, 1.098, 7.252], [6.655, 3.938, 5.563], [4.396, 8.524, 4.099], [2.319, 8.755, 0.172], [1.746, 8.718, 2.938], [5.472, 1.26, 0.508], [1.932, 10.641, 5.169], [9.907, 4.458, 10.757], [4.197, 9.775, 1.42], [1.509, 8.029, 5.483], [9.578, 9.905, 3.125], [3.467, 5.026, 8.066], [7.463, 2.693, 10.702], [5.047, 8.594, 7.115], [10.784, 1.768, 0.366], [6.01, 9.316, 10.328], [6.782, 8.3, 2.155], [3.941, 3.407, 5.818], [0.565, 5.714, 1.448], [10.571, 10.478, 5.87], [2.677, 9.64, 8.749], [0.899, 2.803, 4.435], [3.043, 0.856, 2.247], [6.889, 9.218, 4.657], [7.696, 5.361, 0.705], [3.855, 6.932, 10.257], [4.52, 0.353, 9.145], [8.515, 6.656, 9.538], [9.836, 9.183, 9.559], [4.141, 0.83, 4.591], [0.576, 7.352, 10.154], [3.864, 2.703, 10.115], [5.913, 2.847, 2.606], [10.213, 7.858, 4.509], [8.544, 4.447, 3.127], [7.391, 1.094, 8.431], [7.39, 6.627, 4.547], [6.41, 6.26, 6.903], [8.264, 4.204, 7.83], [4.605, 4.424, 0.865], [2.458, 0.101, 10.881], [9.989, 4.865, 5.33], [9.273, 7.21, 1.947], [0.564, 0.161, 8.88], [2.047, 5.036, 10.487], [4.196, 6.295, 5.367], [0.501, 8.729, 7.858], [8.983, 1.68, 2.88], [6.405, 1.28, 5.717], [0.73, 0.165, 3.013], [2.904, 6.132, 2.359], [9.096, 2.238, 5.741], [1.464, 5.587, 4.569], [5.995, 5.064, 9.448], [0.535, 6.036, 7.587], [0.164, 10.128, 0.682], [1.157, 2.804, 9.251], [9.295, 6.956, 6.844], [5.647, 2.952, 7.941], [10.864, 3.72, 2.361], [6.609, 0.219, 2.846]], "Sr": [[2.663, 7.359, 7.836], [8.329, 0.097, 4.812], [6.201, 7.433, 8.977], [6.17, 5.39, 2.472], [1.61, 3.697, 6.9], [9.45, 0.752, 9.606], [4.588, 10.94, 6.73], [8.25, 8.733, 0.204]], "Zr": [[5.015, 4.656, 6.91], [5.211, 2.489, 4.534], [8.442, 8.109, 3.503], [4.139, 9.756, 10.403]]}}, "run_times": ["melt and quench on the learned potential PET-MAD-S 1.6 (with VASP's single points, to correct its pressure), 6 runs (99 to 102 atoms): 5,994 to 8,100 s each on 4 vCPUs (AMD EPYC).", "r²SCAN+rVV10 relaxation in VASP, 6 runs (99 to 102 atoms): 289 to 585 s each on 16 vCPUs (AMD EPYC, Intel Xeon).", "r²SCAN response to a field in VASP, 4 runs (99 to 102 atoms): 1,212 to 2,499 s each on 16 vCPUs (AMD EPYC, Intel Xeon).", "r²SCAN+rVV10 force constants in VASP, 4 runs (99 to 102 atoms): 698 to 1,537 s each on 16 vCPUs (AMD EPYC, Intel Xeon).", "r²SCAN+rVV10 elastic constants in VASP, 6 runs (99 to 102 atoms): 827 to 1,482 s each on 16 vCPUs (AMD EPYC, Intel Xeon).", "HSE06 levels in VASP, 4 runs (99 to 102 atoms): 241 to 403 s each on 16 vCPUs (AMD EPYC, Intel Xeon).", "r²SCAN optical spectrum in VASP, 4 runs (99 to 102 atoms): 525 to 1,126 s each on 16 vCPUs (AMD EPYC, Intel Xeon)."]}